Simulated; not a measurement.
{"material": "I4₁/amd Mo₂N(001) on Fm-3m Rh₂P(100)", "family": "joints between two conductors", "design": {"substrate": "Rh2P", "film": "Mo2N", "fit": 1}, "method": "One abrupt interface between two stoichiometric slabs in vacuum, at 0 K, with the film strained to the substrate. Indices are on the axes of each space group's standard setting. Each crystal was relaxed beforehand in r²SCAN+rVV10 in VASP. The learned potential PET-MAD ranked its faces and endings, and with D3 chose the arrangement, and but for magnetic metals and some other magnets set the film's thinning and inner displacements and each slab's far face, which DFT holds as they are. r²SCAN+rVV10 in our DFT code (PAW, 480 eV, dipole correction) relaxed up to 6 Å on each side of the interface, and the same atoms of each slab alone, for up to three pairs of endings. The values are those of the pair with the highest work of separation less the cost of its two cuts, which is the potential's less what the bare slabs gain in DFT.", "check_against_measurements": {"summary": "The works were compared with published values for 30 pairs. The 6 pairs of solid elements, whose values rest on estimated surface energies, were 0.27 J/m² off (root mean square), but the 24 of a metal on a carbide, nitride or boride, mostly measured as liquid drops and then raised by 28% (the median by which the solid metals' calculated surface energies exceed their liquids' measured surface tensions), were 1.3 J/m² too high on average, and their differences hardly beat predicting none (1.15 against 1.26 J/m²). The work functions of 41 faces, nearly all of elements, were 0.31 eV off, and 0.11 eV too low on average. Works between other compounds, and the distance, are unchecked. About a fifth of the library was added after this comparison: most of its magnets, ordered alloys and semimetals, every crystal of over 24 atoms, and those with Pr, Nd or a noble gas.", "properties": {"work of separation": {"bar": "missed, with an error in a change of 1.18 J/m², against a bar of 0.45 and 1.44 for predicting no change", "least_change_taken_as_resolved": "1.45 J/m²"}, "contact potential": {"bar": "missed, with an error in a change of 0.41 eV, against a bar of 0.30 and 0.82 for predicting no change", "least_change_taken_as_resolved": "0.45 eV"}}}, "warnings": ["Nothing tests how far the two crystals would react in time, or whether this interface could be grown. Other faces, endings or oxygen contents can give very different values."], "substrate": {"formula": "Rh2P", "space_group": "Fm-3m", "lattice_lengths_A": [5.498, 5.498, 5.498], "face": "(100)", "cells_in_the_ending": 1, "outer_planes_before_relaxing": "Rh₂, P at 1.4 Å, Rh₂ at 2.7 Å", "on_the_relaxed_bare_face": "each element's outermost atom lies at a depth of 0.0 Å for Rh and 1.3 Å for P", "bare_work_function_eV": 4.63}, "film": {"formula": "Mo2N", "space_group": "I4_1/amd", "lattice_lengths_A": [4.255, 4.255, 7.913], "face": "(001)", "cells_in_the_ending": 1, "outer_planes_before_relaxing": "Mo₂N, Mo₂N at 2.1 Å", "on_the_relaxed_bare_face": "each element's outermost atom lies at a depth of 0.0 Å for N and 0.2 Å for Mo", "note": "The lattice lengths are the unstrained crystal's, and the bare levels the strained film's.", "bare_work_function_eV": 3.71}, "fit": "4 cells of Mo₂N(001) on 5 of Rh₂P(100), with [010] along [01-3], in 75.6 Å² and 147 atoms; the film is strained by +2.1% and +2.1% in the plane and −1.9% along its normal", "values": {"work_of_separation_J_per_m2": 4.07, "shortest_distance_across_A": 2.14, "contact_potential_eV": -0.92}, "standard_errors": {}, "definitions": {"work_of_separation_J_per_m2": "The energy to part the interface into two relaxed slabs, with the film still strained.", "shortest_distance_across_A": "The shortest distance between an atom of the substrate and one of the film.", "contact_potential_eV": "The film's work function less the substrate's, on the bare faces that join."}, "search": ["the learned potential PET-MAD, with D3's dispersion, relaxed 32 placings of 2 pairs of endings, and has a work of separation of 4.25 J/m² for this one", "Rh₂P ends, before relaxing and in one cell of its face, in Rh₂, P at 1.4 Å, Rh₂ at 2.7 Å", "Mo₂N ends, before relaxing and in one cell of its face, in Mo₂N, Mo₂N at 2.1 Å"], "other_endings": [], "bonding": "shortest distance across 2.14 Å (N–Rh, the film's atom first); contacts within 1.17 times their covalent radii and 0.7 Å of both atoms' shortest: N–Rh 5.3 per nm² at 2.14–2.46 Å, Mo–Rh 23.8 per nm² at 2.39–3.01 Å", "structure": {"cell_A": [[3.888, 7.775, 0.0], [-7.775, 3.888, 0.0], [0.0, 0.0, 38.4]], "symbols": "P Rh Rh P Rh Rh P Rh Rh P Rh Rh P Rh Rh P Rh Rh P Rh Rh P Rh Rh P Rh Rh P Rh Rh P Rh Rh P Rh Rh P Rh Rh P Rh Rh P Rh Rh P Rh Rh P Rh Rh P Rh Rh P Rh Rh P Rh Rh P Rh Rh P Rh Rh P Rh Rh P Rh Rh P Rh Rh Mo N Mo Mo N Mo Mo N Mo Mo N Mo Mo N Mo Mo N Mo Mo N Mo Mo N Mo Mo N Mo Mo N Mo Mo N Mo Mo N Mo Mo N Mo Mo N Mo Mo N Mo Mo N Mo Mo N Mo Mo N Mo Mo N Mo Mo N Mo Mo N Mo Mo N Mo Mo N Mo Mo N Mo", "substrate_atoms": 75, "positions_from_the_learned_potential_A": [[-1.94, 5.83, 7.1], [-3.89, 5.83, 8.31], [-1.94, 7.78, 8.31], [-3.89, 3.89, 9.7], [-1.94, 3.89, 11.06], [-3.89, 5.83, 11.06], [-1.94, 5.83, 12.42], [-3.89, 5.83, 13.8], [-1.94, 3.89, 13.8], [-3.89, 3.9, 15.16], [-1.94, 3.89, 16.56], [-0.0, 5.83, 16.59], [-1.97, 5.79, 17.97], [-3.94, 6.0, 19.31], [-2.12, 3.82, 19.36], [-1.94, 9.72, 7.1], [-3.89, 9.72, 8.31], [-5.83, 3.89, 8.31], [-3.89, 7.78, 9.7], [-1.94, 7.77, 11.06], [-3.89, 9.72, 11.06], [-1.94, 9.72, 12.42], [-3.89, 9.72, 13.8], [-1.94, 7.78, 13.8], [-3.87, 7.76, 15.16], [-1.95, 7.76, 16.54], [-3.9, 1.96, 16.47], [-1.99, 9.7, 17.88], [-3.86, 9.69, 19.31], [-1.89, 7.76, 19.27], [-5.83, 5.83, 7.1], [0.0, 1.94, 8.31], [-5.83, 7.78, 8.31], [-7.77, 3.89, 9.7], [-5.83, 3.89, 11.06], [-0.0, 1.94, 11.06], [-5.83, 5.83, 12.42], [0.0, 1.94, 13.8], [-5.83, 3.89, 13.8], [-0.0, 0.01, 15.16], [-5.84, 3.88, 16.55], [-3.89, 5.81, 16.57], [-5.83, 5.79, 17.91], [-0.02, 1.88, 19.25], [-5.77, 3.86, 19.3], [1.94, 5.83, 7.1], [0.0, 5.83, 8.31], [1.95, 7.78, 8.31], [0.0, 3.89, 9.7], [-5.83, 7.77, 11.06], [-0.0, 5.83, 11.06], [1.94, 5.83, 12.42], [-0.0, 5.83, 13.8], [1.94, 3.89, 13.8], [0.0, 3.9, 15.17], [-5.81, 7.76, 16.46], [-3.9, 9.72, 16.52], [1.97, 5.84, 17.88], [-0.07, 5.74, 19.34], [1.73, 3.89, 19.1], [-1.94, 1.94, 7.1], [-3.89, 1.94, 8.31], [-1.94, 3.89, 8.31], [0.0, 7.78, 9.7], [1.94, 7.77, 11.06], [-0.0, 9.72, 11.06], [-1.94, 1.94, 12.42], [-3.89, 1.94, 13.8], [1.94, 7.78, 13.8], [-0.01, 7.77, 15.17], [1.94, 7.79, 16.54], [0.01, 1.95, 16.52], [-1.93, 1.95, 17.9], [-0.01, 9.46, 19.11], [2.01, 7.67, 19.28], [-3.82, 7.01, 31.04], [2.01, 4.09, 31.3], [-0.77, 7.91, 30.96], [-4.72, 5.03, 29.31], [-3.74, 6.97, 29.08], [-1.83, 6.01, 29.17], [-6.67, 6.0, 27.35], [-4.73, 5.04, 27.22], [-3.75, 6.98, 27.03], [-5.71, 7.95, 25.49], [1.05, 2.14, 25.29], [-2.79, 8.96, 25.15], [-3.81, 6.96, 23.42], [2.01, 4.09, 23.46], [-0.75, 7.93, 23.22], [-4.7, 4.94, 21.6], [-3.68, 6.88, 21.28], [-1.81, 6.0, 21.39], [-5.76, 3.12, 31.04], [0.06, 0.2, 31.3], [-2.71, 4.02, 30.96], [-2.78, 8.92, 29.31], [-5.69, 3.08, 29.08], [-3.77, 2.12, 29.17], [-4.73, 9.89, 27.35], [-2.79, 8.93, 27.22], [-5.69, 3.09, 27.03], [-7.62, 4.06, 25.41], [3.0, 6.03, 25.3], [-4.75, 5.03, 25.16], [-5.73, 3.08, 23.49], [0.09, 0.21, 23.3], [-2.75, 4.07, 23.24], [-2.71, 8.92, 21.54], [-5.62, 3.03, 21.39], [-3.49, 2.21, 21.44], [0.07, 5.07, 31.04], [-1.88, 6.03, 31.3], [-4.65, 9.86, 30.96], [-0.84, 3.09, 29.31], [0.15, 5.02, 29.08], [-5.71, 7.95, 29.17], [-2.78, 4.06, 27.35], [-0.85, 3.09, 27.22], [0.14, 5.03, 27.03], [-1.77, 6.0, 25.48], [-2.84, 4.09, 25.32], [1.09, 6.99, 25.15], [0.11, 5.04, 23.44], [-1.87, 6.04, 23.42], [-4.71, 9.9, 23.21], [-0.78, 3.15, 21.5], [0.22, 5.0, 21.33], [-5.4, 7.96, 21.45], [-1.88, 1.18, 31.04], [-3.82, 2.14, 31.3], [-6.6, 5.97, 30.96], [1.11, 6.97, 29.31], [-1.8, 1.13, 29.08], [-7.66, 4.07, 29.17], [-0.84, 7.95, 27.35], [1.1, 6.98, 27.22], [-1.81, 1.15, 27.03], [-3.77, 2.12, 25.49], [-0.89, 7.97, 25.31], [-0.84, 3.1, 25.16], [-1.85, 1.16, 23.43], [-3.82, 2.13, 23.47], [-6.57, 5.96, 23.19], [1.06, 6.94, 21.59], [-1.75, 1.08, 21.37], [-7.67, 3.95, 21.2]], "relaxed_positions_A": [[-1.94, 5.83, 7.1], [-3.89, 5.83, 8.31], [-1.94, 7.78, 8.31], [-3.89, 3.89, 9.7], [-1.94, 3.89, 11.06], [-3.89, 5.83, 11.06], [-1.94, 5.83, 12.42], [-3.89, 5.83, 13.8], [-1.94, 3.89, 13.8], [-3.88, 3.89, 15.15], [-1.93, 3.88, 16.56], [-0.0, 5.83, 16.61], [-1.98, 5.78, 17.97], [-3.94, 6.0, 19.31], [-2.12, 3.81, 19.37], [-1.94, 9.72, 7.1], [-3.89, 9.72, 8.31], [-5.83, 3.89, 8.31], [-3.89, 7.78, 9.7], [-1.94, 7.77, 11.06], [-3.89, 9.72, 11.06], [-1.94, 9.72, 12.42], [-3.89, 9.72, 13.8], [-1.94, 7.78, 13.8], [-3.87, 7.76, 15.15], [-1.95, 7.77, 16.55], [-3.9, 1.97, 16.47], [-2.02, 9.71, 17.89], [-3.87, 9.68, 19.32], [-1.84, 7.74, 19.28], [-5.83, 5.83, 7.1], [0.0, 1.94, 8.31], [-5.83, 7.78, 8.31], [-7.77, 3.89, 9.7], [-5.83, 3.89, 11.06], [-0.0, 1.94, 11.06], [-5.83, 5.83, 12.42], [0.0, 1.94, 13.8], [-5.83, 3.89, 13.8], [-0.01, 0.0, 15.15], [-5.85, 3.86, 16.56], [-3.88, 5.8, 16.56], [-5.83, 5.77, 17.89], [-0.02, 1.87, 19.25], [-5.8, 3.85, 19.33], [1.94, 5.83, 7.1], [0.0, 5.83, 8.31], [1.95, 7.78, 8.31], [0.0, 3.89, 9.7], [-5.83, 7.77, 11.06], [-0.0, 5.83, 11.06], [1.94, 5.83, 12.42], [0.0, 5.83, 13.8], [1.94, 3.89, 13.8], [0.0, 3.9, 15.16], [-5.81, 7.77, 16.47], [-3.91, 9.72, 16.53], [1.96, 5.84, 17.88], [-0.07, 5.69, 19.39], [1.73, 3.87, 19.1], [-1.94, 1.94, 7.1], [-3.89, 1.94, 8.31], [-1.94, 3.89, 8.31], [0.0, 7.78, 9.7], [1.94, 7.77, 11.06], [-0.0, 9.72, 11.06], [-1.94, 1.94, 12.42], [-3.89, 1.94, 13.8], [1.94, 7.78, 13.8], [-0.01, 7.77, 15.17], [1.93, 7.8, 16.55], [0.02, 1.95, 16.52], [-1.9, 1.94, 17.89], [0.01, 9.46, 19.08], [2.0, 7.65, 19.29], [-3.8, 6.93, 31.07], [2.03, 4.01, 31.33], [-0.74, 7.84, 30.99], [-4.7, 4.95, 29.34], [-3.72, 6.89, 29.11], [-1.8, 5.93, 29.2], [-6.65, 5.93, 27.38], [-4.71, 4.96, 27.25], [-3.73, 6.9, 27.06], [-5.71, 7.89, 25.48], [1.15, 2.03, 25.3], [-2.73, 8.85, 25.17], [-3.73, 6.88, 23.44], [2.12, 3.99, 23.46], [-0.71, 7.85, 23.21], [-4.62, 4.87, 21.58], [-3.69, 6.86, 21.3], [-1.87, 5.92, 21.38], [-5.74, 3.05, 31.07], [0.09, 0.12, 31.33], [-2.69, 3.95, 30.99], [-2.76, 8.84, 29.34], [-5.66, 3.0, 29.11], [-3.75, 2.04, 29.2], [-4.7, 9.81, 27.38], [-2.77, 8.85, 27.25], [-5.67, 3.01, 27.06], [-7.62, 3.99, 25.42], [3.09, 5.91, 25.31], [-4.68, 4.94, 25.18], [-5.66, 3.01, 23.47], [0.2, 0.11, 23.32], [-2.72, 3.99, 23.24], [-2.68, 8.85, 21.53], [-5.63, 3.0, 21.36], [-3.6, 2.18, 21.41], [0.09, 4.99, 31.07], [-1.86, 5.95, 31.33], [-4.63, 9.78, 30.99], [-0.81, 3.01, 29.34], [0.17, 4.94, 29.11], [-5.69, 7.88, 29.2], [-2.76, 3.98, 27.38], [-0.82, 3.02, 27.25], [0.16, 4.96, 27.06], [-1.78, 5.94, 25.48], [-2.75, 3.98, 25.32], [1.16, 6.88, 25.18], [0.15, 4.98, 23.47], [-1.76, 5.92, 23.42], [-4.69, 9.82, 23.21], [-0.76, 3.05, 21.5], [0.24, 4.96, 21.37], [-5.46, 7.87, 21.41], [-1.85, 1.1, 31.07], [-3.8, 2.07, 31.33], [-6.57, 5.89, 30.99], [1.13, 6.9, 29.34], [-1.77, 1.06, 29.11], [-7.64, 3.99, 29.2], [-0.81, 7.87, 27.38], [1.12, 6.9, 27.25], [-1.78, 1.07, 27.06], [-3.75, 2.05, 25.49], [-0.8, 7.86, 25.31], [-0.78, 3.0, 25.18], [-1.78, 1.05, 23.48], [-3.71, 2.01, 23.47], [-6.52, 5.89, 23.18], [1.13, 6.86, 21.57], [-1.77, 1.09, 21.43], [-7.7, 3.94, 21.25]], "largest_force_eV_per_A": 0.071}, "run_times": ["structure search with the learned potential PET-MAD and D3 (147 atoms): 204 s on 16 vCPUs (Intel Xeon).", "r²SCAN+rVV10 relaxation of a slab in our DFT code, 3 runs (72 to 147 atoms): 135 to 1,190 s each on 16 vCPUs (Intel Xeon).", "r²SCAN+rVV10 single point of a slab in our DFT code, 3 runs (72 to 147 atoms): 85 to 302 s each on 16 vCPUs (AMD EPYC, Intel Xeon)."]}